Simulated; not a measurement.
{"formula": "Zr4Mn2In5", "space_group": "P2/m", "property": "magnetic ground state among collinear orders", "method": {"name": "r²SCAN", "program": "dft", "known_error": "On metals of V to Ni other than oxides and halides in our tests, it told rightly whether a magnet has a net moment or is an antiferromagnet in 82 of 96, made strong magnets' net moments 14% too large on average, and gave moments to 13 of 22 that have no magnetic order. Its competing phases and elements may have used any of our builds. Put on one zero, their energies agreed within 0.13 meV per atom in nine of ten, but about one magnetic run in fifty ended in another state."}, "notes": ["The moments are spins alone, and a site's is that within a sphere whose radius is about 0.4 of its atom's shortest bond.", "A label such as Zr1 counts that element's sites, in the structure's order.", "Moments that are too large can reverse the polarisation's sign, as they do in iron.", "In our tests r²SCAN made most magnetic metals' net moments too large, a few by over half. A weak moment can be several times too large, and even a large one may not be real."], "caution": "Some of these results are doubtful; see the notes after them.", "values": {"magnetic_order": "ferromagnetic", "kind_of_order_is_decided_in_this_method": true, "net_moment_μB_per_formula_unit": 4.83, "magnetisation_T": 0.24, "site_moments_μB": {"Zr1": -0.29, "Zr2": -0.22, "Mn": 3.14}, "spin_polarisation_at_fermi_level_percent": -7, "list_of_orders": [{"order": "parallel spins", "energy_meV_per_magnetic_atom": 0}, {"order": "spins opposed in none of the Mn–Mn pairs at 2.57 Å, none at 3.33 Å, none at 7.02 Å and half at 7.11 Å", "energy_meV_per_magnetic_atom": 6.2}, {"order": "spins opposed in none of the Mn–Mn pairs at 2.57 Å, none at 3.33 Å, all at 7.02 Å and none at 7.11 Å", "energy_meV_per_magnetic_atom": 7.8}, {"order": "spins opposed in none of the Mn–Mn pairs at 2.57 Å, none at 3.33 Å, none at 7.02 Å and all at 7.11 Å", "energy_meV_per_magnetic_atom": 10.1}, {"order": "spins opposed in all of the Mn–Mn pairs at 2.57 Å, none at 3.33 Å, none at 7.02 Å and none at 7.11 Å", "energy_meV_per_magnetic_atom": 248}]}, "structure": {"cell": {"a": 7.559, "b": 3.334, "c": 9.276, "beta": 94.87}, "sites": [["Zr", "2m", 0.2785, 0, 0.5618], ["Zr", "2m", 0.318, 0, 0.142], ["Mn", "2n", 0.4284, 0.5, 0.369], ["In", "1b", 0, 0.5, 0], ["In", "2n", 0.0479, 0.5, 0.3262], ["In", "2n", 0.3389, 0.5, 0.8542]], "relaxed_in": "r²SCAN", "starting_structure": "a calculated one from the Open Quantum Materials Database"}, "ground_state": {"method": "r²SCAN", "program": "dft", "energy_above_hull_meV_per_atom": 53}, "notes_on_the_results": {"notes": ["By their coarse meshes of k-points, the list's energies can be several meV off.", "The polarisation is averaged over about 0.1 eV, and is negative since it favours the minority spin.", "The opposed moments on Zr are too small to count in the order's name, and over 0.5 μB they would make it ferrimagnetic.", "This is the lowest state found from 18 collinear starts. The list's distances and energies, per Mn, are from rougher runs with fewer k-points, on the structure relaxed from parallel spins. With the two compared states relaxed and with the full k-points, the best other state of short period (spins opposed in none of the pairs at 2.57 Å, none at 3.33 Å, all at 7.02 Å and none at 7.11 Å) lies 6.2 meV per Mn higher. An order that turns over less often, as with two layers up and two down, or unevenly, as with one spin in four, lies closer to parallel spins, at +4.5 meV per Mn with the full k-points, but isn't counted as the best other state. The list leaves out further states, from +14.2 up."]}}